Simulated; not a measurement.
{"formula": "FeRu2Ir", "space_group": "Pnma", "property": "Bader charges", "method": {"name": "r²SCAN, with Bader's analysis of the density", "program": "our DFT code", "known_error": "In our tests on over 100 crystals, our DFT code's and VASP's mean charges of an element differed by 0.01 e in the median, and by about 0.3 e at most, in perchlorates, where our DFT code's match a calculation with all the electrons."}, "notes": ["A Bader charge is not an oxidation state: in a salt it's usually smaller, and in an alloy it also counts how the atoms share the space.", "Our own script averages the atoms' charges, and gives any maximum of the density on a bond between two like atoms of a non-metal or metalloid to those atoms.", "Electrons between the atoms, as in an electride, count as an atom's unless the density has a maximum there.", "The values leave out spin–orbit coupling.", "The remaining notes are on the crystal's structure and ground state.", "r²SCAN puts the magnetic metals Cr, Fe and Co too low in energy beside many of their compounds, so one that has been made can seem unstable, most of all where that element is among its competing phases.", "r²SCAN can give a metal moments that are too large, or that the real one lacks, and can choose the wrong order."], "values": {"mean_charges_e": {"Fe": 0.52, "Ru": -0.03, "Ir": -0.45}, "mean_basin_volumes_Å3": {"Fe": 10.0, "Ru": 13.8, "Ir": 15.5}}, "structure": {"cell": {"a": 4.666, "b": 4.277, "c": 10.66}, "sites": [["Fe", "4c", 0.0834, 0.25, 0.0635], ["Ru", "4c", 0.0897, 0.25, 0.8185], ["Ru", "4c", 0.0966, 0.25, 0.5607], ["Ir", "4c", 0.0761, 0.25, 0.3123]], "relaxed_in": "r²SCAN", "starting_structure": "a calculated one from the Alexandria database"}, "ground_state": {"method": "r²SCAN", "program": "our DFT code", "energy_above_hull_meV_per_atom": 118, "magnetic_order": "antiferromagnetic"}, "run_times": {"this_property": ["Our DFT code, r²SCAN single point with Bader charges (16 atoms, 480 k-points, spin-polarised): 3.9 min on 16 vCPUs (Intel Xeon)."]}}